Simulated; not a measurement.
{"formula": "Lu2PdO4", "space_group": "Cmce", "property": "band gap", "method": {"name": "HSE06, without phonons or spin–orbit coupling, but for the values that name the coupling", "program": "dft", "known_error": "We have no test on such crystals, and in our tests on nine compounds of Pd, Pt or Ir without moments, none an oxide, fluoride or chloride, HSE06 missed the measured gap by 0.3 eV on average, either way."}, "notes": ["Coordinates of k are in the reciprocal axes of the conventional cell."], "structure": {"cell": {"a": 11.615, "b": 5.503, "c": 5.499}, "sites": [["Lu", "8d", 0.3397, 0, 0], ["Pd", "4a", 0, 0, 0], ["O", "8e", 0.25, 0.2399, 0.25], ["O", "8f", 0, 0.1724, 0.6724]], "relaxed_in": "r²SCAN", "starting_structure": "a calculated one from the Materials Project"}, "values": {"band_gap_eV": 2.08, "gap_type": "indirect", "valence_top_at": "zone-boundary point k = (0.5, 0.5, 0.5)", "conduction_bottom_at": "zone-boundary point k = (1, 0, 0)", "least_direct_gap_eV": 2.14, "least_direct_gap_at": "zone-boundary point k = (1, 0, 0)", "band_gap_with_spin_orbit_eV": 2.05}, "ground_state": {"method": "r²SCAN", "program": "dft", "energy_above_hull_meV_per_atom": 35, "band_gap_eV": 0.75, "magnetic_order": "none"}, "notes_on_the_results": {"notes": ["The gap with spin–orbit coupling is HSE06's, less the 0.03 eV that the coupling takes from the gap in r²SCAN on this structure."]}, "run_times": {"this_property": ["HSE06 single point with band energies (14 atoms, 90 k-points, bands at 2 k-points): 18 s on 16 vCPUs (AMD EPYC).", "r²SCAN+SOC single point with band energies (14 atoms, 96 k-points, with a search for the band edges over many further k-points): 9 s on 16 vCPUs (AMD EPYC).", "Together these used 7.2 vCPU-minutes.", "Of these, the runs added for a study of the band edges with spin–orbit coupling (methods run: r²SCAN+SOC) used 2.4 vCPU-minutes.", "A calculation may also rest on runs that weren't added for it."]}}